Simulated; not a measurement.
{"formula": "DyPd2Ga", "space_group": "Pnma", "property": "Bader charges", "method": {"name": "r²SCAN, with Bader's analysis of the density", "program": "our DFT code", "known_error": "In our tests on ten compounds of lanthanides with 4f in the core, our DFT code's charge on the lanthanide was 0.03 to 0.08 e higher than VASP's, and no other element's differed by more."}, "notes": ["A Bader charge is not an oxidation state: in a salt it's usually smaller, and in an alloy it also counts how the atoms share the space.", "Our own script averages the atoms' charges, and gives any maximum of the density on a bond between two like atoms of a non-metal or metalloid to those atoms.", "Electrons between the atoms, as in an electride, count as an atom's unless the density has a maximum there.", "The remaining notes are on the crystal's structure and ground state.", "Dy is calculated as trivalent, with its 4f electrons held in the core, so their moment and levels are left out. Its PAW file is pslibrary's, regenerated with an added f projector that was set by agreement with VASP."], "structure": {"cell": {"a": 7.309, "b": 7.099, "c": 5.57}, "sites": [["Dy", "4c", 0.0294, 0.25, 0.1452], ["Pd", "8d", 0.1828, 0.0516, 0.5886], ["Ga", "4c", 0.3834, 0.25, 0.857]], "relaxed_in": "r²SCAN", "starting_structure": "a calculated one from the Materials Project"}, "values": {"mean_charges_e": {"Dy": 1.65, "Pd": -0.89, "Ga": 0.13}, "mean_basin_volumes_Å3": {"Dy": 16.4, "Pd": 20.8, "Ga": 14.3}}, "ground_state": {"method": "r²SCAN", "program": "our DFT code", "energy_above_hull_meV_per_atom": 0, "magnetic_order_without_4f_moments": "none"}, "run_times": {"this_property": ["Our DFT code, r²SCAN single point with Bader charges (16 atoms, 300 k-points): 25 s on 16 vCPUs (AMD EPYC)."]}}